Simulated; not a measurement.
{"material": "amorphous SiO₂/largely crystalline HfO₂ with an oxide layer of Li, at 3.6×10¹⁴ cations/cm²", "family": "thinner and thicker dipole layers between amorphous silica and largely crystalline hafnia", "design": {"dopant": "Li", "codopant": null, "share": 50, "cations": 4}, "added_cations_1e14_per_cm2": {"Li": 3.63}, "method": "Learned potentials made this structure. NEP89 quenched the two films, and PET-MAD relaxed them, and then, with every mass set to 25 u, melted the middle of the stack at 5000 K, held it at 3200 K for 4.5 ps, cooled it to 1400 K in 9 ps and then to 100 K, and relaxed it. r²SCAN at 500 eV (PAW, Γ point, dipole correction) then relaxed it for up to 12 steps, towards 0.12 eV/Å. Atoms tagged 0 stayed where the potentials put them, and those tagged 2 moved as one body. The undoped stacks' and crystalline oxides' values were calculated beforehand in the DFT code, with the same PAW files. A threshold shift is the vacuum step of a blank, which is the same stack with a layer of HfO₂, less this stack's. The blank's layer has as many cations as this one. What HSE06 adds to the blank is taken from a blank with eight. No cell was tested for whether bonds still join the silica to the hafnia.", "check_against_measurements": "At this dose the method failed its check. With La, Al and Y, mean shifts from the blank were 0.165 V off, where predicting no shift gives 0.166, though the three came out in the measured order. From the stack with no layer, which wasn't the check's zero, they were 0.05 V off. The measured values were interpolated or scaled from other doses, and the other elements and quantities are unchecked at this one. No measured shift was compared for Li.", "limits": "There is no silicon channel, gate metal or fixed charge, and the layer was put at the interface by hand. The potentials have no explicit long-range electrostatics. PET-MAD's energies favour large dipoles more than r²SCAN's do, so it probably exaggerates differences between layers. The slab's free faces can set its gap. The melt's height is fixed by an assumed volume for each oxide, which the added thickness mostly repeats.", "note": "This is one small glass. Its step scatters from glass to glass by 0.6 to 1.2 V, depending on the layer, so only the mean of many is a prediction. A state's shares are as the DFT code divides it among the atoms, and another division would give other shares.", "zero_of_the_shifts": "The blank only adds HfO₂ to HfO₂, which should shift nothing, yet its vacuum step lies 0.21 ± 0.05 V from that of the stack with no layer, for an unknown cause. So the zero of these shifts is unsure by about that much, and those from the blank were mostly more negative than the measured ones.", "threshold_shift_of_all_cells_V": {"mean": -0.721, "standard_error": 0.085, "cells": 127, "mean_from_the_stack_with_no_layer": -0.509}, "r2SCAN": {"vacuum_step_hafnia_less_silica_eV": -2.446, "slab_gap_eV": 3.35, "highest_filled_state_shares": {"Si": 0.05, "O": 0.95, "Hf": 0.0, "Li": 0.0}, "lowest_empty_state_shares": {"Si": 0.0, "O": 0.4, "Hf": 0.6, "Li": 0.0}, "threshold_shift_V": 1.045, "largest_force_left_eV_per_angstrom": 0.842, "dopants": {"Li": {"effective_coordination_number": 3.54, "oxygen_bond_angstrom": 2.004, "share_of_its_oxygens_on_Si": 0.64, "share_of_its_oxygens_on_Hf": 0.57}}, "Si_O_Si_bridges": 45, "oxygens_on_one_Si": 7, "O_O_bonds": 0}, "structure_from_the_learned_potentials": {"cell_angstrom": [10.5, 10.5, 27.0], "elements": "Si O O Si Si Si Si O O Si Si O Si O O O O O O Si O O Si O O O O Si O Si O Si O O O O O O Si O O O Si O Si O Si Si O Si O Si Si O O Si O O O O O O O Si O Si O O O O O O O O O Hf Hf Hf O O O Hf O Hf O Hf O Hf Hf Hf O O O Hf O O Hf Hf O O Hf Hf O O O Hf O O Hf O O Hf O O O O O Hf Hf O O Hf O O Hf O O Hf Hf O O O O O O O O O O O Hf O O O Li O O Li Li Li", "tags": "000110000011010101110110011001011111011101001111100011011110010010101010121212222212222122112112112121211122111211212122112212222111211211211122111111", "positions_angstrom": [[0.76, 0.581, 5.974], [4.452, 4.374, 8.14], [8.65, 3.185, 6.863], [3.875, 3.508, 12.112], [9.655, 4.382, 10.717], [4.683, 7.5, 6.673], [5.706, 1.906, 6.066], [0.191, 9.733, 6.68], [2.17, 0.05, 5.321], [8.631, 1.666, 6.274], [6.194, 7.353, 10.638], [4.657, 7.425, 10.289], [9.533, 9.768, 7.823], [9.309, 0.292, 12.137], [4.379, 6.017, 6.06], [10.044, 2.913, 11.345], [1.183, 1.844, 6.899], [1.662, 0.136, 11.025], [8.251, 4.731, 11.493], [10.152, 6.443, 14.231], [5.341, 3.475, 5.802], [5.786, 10.316, 9.473], [7.551, 5.561, 12.711], [3.704, 10.429, 7.576], [3.813, 7.754, 8.029], [4.219, 10.108, 11.604], [0.188, 5.573, 11.185], [9.352, 4.511, 7.467], [2.787, 3.875, 6.163], [9.558, 1.813, 12.5], [4.206, 8.718, 5.683], [6.503, 2.113, 12.94], [10.22, 9.991, 9.278], [6.812, 4.911, 14.005], [8.089, 2.489, 13.08], [4.933, 6.842, 15.993], [7.197, 1.58, 5.523], [6.7, 8.828, 11.25], [3.176, 4.456, 9.171], [6.446, 6.433, 11.939], [8.646, 0.603, 7.516], [3.644, 4.16, 10.682], [1.56, 3.396, 7.11], [2.054, 3.38, 8.656], [3.142, 7.391, 9.549], [3.221, 4.329, 13.359], [0.927, 6.968, 11.641], [3.15, 0.765, 11.136], [2.09, 8.69, 9.345], [7.62, 7.162, 7.822], [9.89, 1.242, 5.28], [4.726, 0.668, 8.606], [5.771, 10.16, 11.095], [3.177, 2.004, 12.206], [8.622, 8.436, 7.819], [0.952, 9.422, 10.18], [7.164, 6.938, 9.387], [3.755, 1.348, 9.736], [5.477, 3.237, 12.325], [9.582, 4.357, 9.063], [0.354, 4.46, 6.831], [0.117, 8.314, 11.086], [4.675, 0.869, 5.346], [4.265, 4.461, 6.515], [9.994, 7.254, 15.661], [3.661, 10.243, 5.951], [2.542, 5.914, 9.07], [8.454, 5.859, 7.238], [2.436, 7.104, 11.205], [5.608, 1.663, 7.683], [6.464, 0.857, 11.908], [6.298, 7.531, 6.935], [9.647, 4.992, 17.991], [6.588, 1.494, 21.717], [7.43, 10.048, 15.97], [5.15, 1.492, 20.191], [6.26, 1.236, 16.316], [10.405, 4.988, 20.187], [6.262, 10.241, 19.905], [9.032, 4.986, 21.656], [3.736, 6.748, 19.712], [10.4, 1.492, 20.188], [9.88, 2.87, 16.09], [5.147, 8.494, 20.197], [3.734, 10.246, 19.709], [7.735, 10.241, 21.289], [8.994, 3.232, 19.704], [3.564, 6.69, 17.524], [7.738, 6.74, 21.29], [7.738, 3.237, 21.287], [2.456, 8.488, 17.809], [2.378, 4.972, 17.298], [3.776, 8.498, 21.669], [2.27, 4.866, 15.074], [7.389, 6.514, 16.442], [8.988, 6.742, 19.705], [3.482, 10.314, 17.563], [8.863, 10.184, 17.534], [1.336, 8.493, 21.716], [0.744, 7.183, 13.281], [2.485, 6.742, 21.294], [8.775, 3.098, 17.625], [6.271, 3.24, 19.896], [10.199, 1.374, 18.042], [10.185, 10.173, 15.934], [3.49, 3.307, 17.545], [1.021, 3.24, 19.896], [6.593, 4.988, 21.717], [0.836, 1.479, 16.206], [2.18, 10.241, 15.928], [2.25, 6.903, 15.751], [2.487, 3.24, 21.291], [4.387, 3.892, 15.77], [0.318, 4.993, 14.553], [1.014, 6.742, 19.903], [4.954, 8.42, 18.102], [1.012, 10.243, 19.903], [8.997, 6.834, 17.561], [2.483, 10.243, 21.293], [9.028, 8.492, 21.66], [7.732, 8.491, 17.948], [6.231, 8.405, 16.587], [3.778, 1.493, 21.666], [3.743, 3.239, 19.708], [6.069, 5.021, 15.835], [6.263, 6.743, 19.906], [1.341, 4.99, 21.717], [10.399, 8.493, 20.189], [5.154, 4.99, 20.193], [0.014, 1.793, 13.829], [7.063, 3.441, 16.589], [10.294, 8.459, 17.965], [8.984, 10.243, 19.703], [4.886, 5.023, 18.052], [4.898, 1.596, 17.859], [6.588, 8.491, 21.72], [2.163, 2.921, 15.62], [4.96, 10.108, 16.197], [1.335, 1.496, 21.718], [7.676, 1.313, 17.783], [1.127, 8.546, 16.311], [2.347, 1.548, 17.725], [3.782, 4.991, 21.662], [9.028, 1.487, 21.662], [9.858, 10.438, 13.961], [8.75, 6.429, 13.436], [5.878, 1.762, 14.41], [9.714, 3.422, 14.414], [3.815, 2.493, 14.481], [8.805, 9.364, 11.202]]}, "structure_after_r2SCAN": {"cell_angstrom": [10.5, 10.5, 27.0], "elements": "Si O O Si Si Si Si O O Si Si O Si O O O O O O Si O O Si O O O O Si O Si O Si O O O O O O Si O O O Si O Si O Si Si O Si O Si Si O O Si O O O O O O O Si O Si O O O O O O O O O Hf Hf Hf O O O Hf O Hf O Hf O Hf Hf Hf O O O Hf O O Hf Hf O O Hf Hf O O O Hf O O Hf O O Hf O O O O O Hf Hf O O Hf O O Hf O O Hf Hf O O O O O O O O O O O Hf O O O Li O O Li Li Li", "tags": "000110000011010101110110011001011111011101001111100011011110010010101010121212222212222122112112112121211122111211212122112212222111211211211122111111", "positions_angstrom": [[0.76, 0.581, 5.974], [4.452, 4.374, 8.14], [8.65, 3.185, 6.863], [3.917, 3.413, 12.115], [9.724, 4.306, 10.669], [4.683, 7.5, 6.673], [5.706, 1.906, 6.066], [0.191, 9.733, 6.68], [2.17, 0.05, 5.321], [8.631, 1.666, 6.274], [6.183, 7.296, 10.586], [4.657, 7.452, 10.255], [9.533, 9.768, 7.823], [9.433, 0.177, 11.9], [4.379, 6.017, 6.06], [10.209, 2.843, 11.258], [1.183, 1.844, 6.899], [1.746, 0.058, 11.021], [8.278, 4.571, 11.371], [10.055, 6.216, 13.892], [5.341, 3.475, 5.802], [5.705, 10.098, 9.308], [7.513, 5.419, 12.511], [3.704, 10.429, 7.576], [3.813, 7.754, 8.029], [4.375, 10.121, 11.612], [0.218, 5.531, 11.132], [9.352, 4.511, 7.467], [2.787, 3.875, 6.163], [9.694, 1.675, 12.318], [4.206, 8.718, 5.683], [6.668, 1.887, 12.613], [10.224, 9.982, 9.273], [6.875, 4.656, 13.767], [8.228, 2.333, 12.899], [5.059, 6.347, 15.6], [7.197, 1.58, 5.523], [6.746, 8.745, 11.213], [3.191, 4.432, 9.184], [6.348, 6.255, 11.8], [8.646, 0.603, 7.516], [3.656, 4.106, 10.708], [1.56, 3.396, 7.11], [2.054, 3.38, 8.656], [3.14, 7.385, 9.519], [3.296, 4.176, 13.425], [0.96, 6.928, 11.547], [3.228, 0.694, 11.132], [2.076, 8.672, 9.289], [7.62, 7.162, 7.822], [9.89, 1.242, 5.28], [4.726, 0.668, 8.606], [5.859, 10.082, 10.92], [3.192, 1.917, 12.215], [8.622, 8.436, 7.819], [0.964, 9.399, 10.156], [7.176, 6.894, 9.366], [3.82, 1.348, 9.765], [5.507, 3.036, 12.278], [9.582, 4.357, 9.063], [0.354, 4.46, 6.831], [0.128, 8.265, 11.022], [4.675, 0.869, 5.346], [4.265, 4.461, 6.515], [10.005, 6.871, 15.383], [3.661, 10.243, 5.951], [2.551, 5.889, 9.078], [8.454, 5.859, 7.238], [2.467, 7.127, 11.166], [5.608, 1.663, 7.683], [6.705, 0.893, 11.318], [6.298, 7.531, 6.935], [9.934, 4.571, 17.682], [6.78, 0.982, 21.308], [7.647, 9.497, 15.554], [5.342, 0.981, 19.782], [6.388, 0.827, 15.915], [10.598, 4.476, 19.778], [6.454, 9.73, 19.495], [9.225, 4.475, 21.246], [3.928, 6.236, 19.302], [10.592, 0.981, 19.779], [10.799, 2.867, 15.948], [5.34, 7.982, 19.787], [3.926, 9.734, 19.299], [7.928, 9.73, 20.88], [9.187, 2.721, 19.294], [3.695, 6.158, 17.066], [7.93, 6.229, 20.88], [7.931, 2.726, 20.878], [2.63, 7.939, 17.348], [2.661, 4.318, 16.842], [3.969, 7.986, 21.26], [1.886, 4.217, 14.879], [7.5, 5.982, 16.214], [9.18, 6.231, 19.295], [3.703, 9.732, 17.159], [9.03, 9.714, 17.08], [1.528, 7.981, 21.307], [0.726, 7.076, 13.188], [2.678, 6.231, 20.884], [9.254, 2.657, 17.211], [6.463, 2.729, 19.486], [10.405, 0.865, 17.585], [10.39, 9.744, 15.511], [3.792, 2.626, 17.126], [1.214, 2.729, 19.487], [6.786, 4.477, 21.307], [1.15, 0.99, 15.787], [2.4, 9.706, 15.511], [2.22, 6.247, 15.44], [2.679, 2.729, 20.881], [5.202, 2.64, 15.676], [0.041, 4.679, 14.052], [1.207, 6.231, 19.494], [5.114, 7.938, 17.686], [1.205, 9.732, 19.493], [9.146, 6.375, 17.23], [2.675, 9.732, 20.884], [9.221, 7.981, 21.25], [7.893, 8.038, 17.58], [6.429, 7.914, 16.181], [3.97, 0.981, 21.256], [3.936, 2.727, 19.298], [6.237, 4.485, 15.635], [6.455, 6.232, 19.496], [1.534, 4.478, 21.307], [10.592, 7.982, 19.78], [5.346, 4.478, 19.783], [0.105, 1.524, 13.676], [7.827, 3.166, 15.913], [10.486, 8.0, 17.572], [9.177, 9.732, 19.293], [5.132, 4.503, 17.582], [5.139, 0.938, 17.626], [6.781, 7.98, 21.31], [2.697, 2.289, 15.243], [5.175, 9.66, 15.795], [1.528, 0.984, 21.308], [7.936, 0.947, 17.204], [1.275, 8.052, 15.863], [2.558, 0.965, 17.36], [3.974, 4.48, 21.252], [9.22, 0.976, 21.252], [9.896, 10.105, 13.648], [8.642, 6.445, 13.156], [6.156, 1.075, 13.915], [9.294, 3.169, 14.462], [4.149, 1.806, 14.137], [8.828, 9.3, 10.936]]}, "run_times": ["melt and quench of 2 cells with the learned potential PET-MAD, 64 runs (150 atoms): 2,123 to 4,184 s each on 4 vCPUs (AMD EPYC, Intel Xeon).", "r²SCAN relaxation, 127 runs (150 atoms): 63 to 584 s each on 16 vCPUs (AMD EPYC, Intel Xeon).", "HSE06 single point, 4 runs (150 atoms): 293 to 664 s each on 16 vCPUs (AMD EPYC)."]}